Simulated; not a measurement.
{"formula": "La8Mg2Al", "space_group": "C2/m", "property": "relaxed structure and formation energy", "method": {"name": "r²SCAN", "program": "dft", "known_error": "On alloys and other crystals with few anions or none in our tests, it missed measured formation enthalpies by 0.05 eV per atom and volumes by 1.5% on average. Its competing phases and elements may have used any of our builds. Put on one zero, their energies agreed within 0.13 meV per atom in nine of ten, but about one magnetic run in fifty ended in another state."}, "notes": ["A learned potential took the relaxation's first steps, and DFT finished it. No distortion of lower symmetry was looked for, except any that an order of spins or orbitals brings, so the crystal may be unstable against one.", "The hull is built from a list of measured and predicted phases of these elements, in the same method. Most of those were relaxed by a learned potential and then loosely by DFT, which in a few left the potential's cell as it was.", "The states at the Fermi level are averaged over about 0.1 eV.", "A label such as La1 counts that element's sites, in the structure's order.", "The formation energy is relative to double hcp La, hcp Mg and fcc Al.", "Our list of phases has no other structure of this formula, so none was compared."], "values": {"formation_energy_eV_per_atom": -0.1, "energy_above_hull_meV_per_atom": 47, "cohesive_energy_eV_per_atom": 3.6, "band_gap_eV": 0.0, "states_at_fermi_level_per_eV_per_atom": 1.03, "unenhanced_sommerfeld_coefficient_mJ_per_K2_per_mol_of_atoms": 2.43, "density_g_per_cm3": 5.32, "volume_Å3_per_atom": 33.66, "magnetic_order": "none", "dimensions_of_bonding": 3, "is_polar": false, "nearest_neighbours_Å": {"La–Al": 3.33, "La–Mg": 3.34}, "neighbours": {"La1": "3 Mg (1 at 3.37 and 2 at 3.51 Å), 1 Al at 3.40 Å and 9 La at 3.64 to 4.10 Å", "La2": "1 Al at 3.33 Å, 10 La at 3.40 to 4.10 Å and 1 Mg at 3.40 Å", "La3": "3 Mg (1 at 3.36 and 2 at 3.51 Å), 2 Al at 3.42 Å and 8 La at 3.72 to 4.05 Å", "La4": "1 Mg at 3.34 Å and 10 La at 3.40 to 4.05 Å", "Mg": "8 La at 3.34 to 3.51 Å and 2 Mg at 3.69 Å", "Al": "8 La (2 at 3.33, 2 at 3.40 and 4 at 3.42 Å) [cube]"}, "lowest_mixture_of_other_formulas": [{"formula": "La4Mg", "space_group": "I4/mmm", "share_of_atoms": 0.455, "formation_energy_eV_per_atom": -0.065, "structure_is_from": "the Materials Project"}, {"formula": "La3Al", "space_group": "P6_3/mmc", "share_of_atoms": 0.364, "formation_energy_eV_per_atom": -0.259, "structure_is_from": "the Materials Project"}, {"formula": "LaMg", "space_group": "Pm-3m", "share_of_atoms": 0.182, "formation_energy_eV_per_atom": -0.125, "structure_is_from": "the Materials Project"}], "energy_above_that_mixture_meV_per_atom": 47}, "structure": {"cell": {"a": 17.216, "b": 5.554, "c": 9.027, "beta": 120.92}, "sites": [["La", "4i", 0.0868, 0, 0.4342], ["La", "4i", 0.1796, 0, 0.9531], ["La", "4i", 0.3688, 0, 0.821], ["La", "4i", 0.4275, 0, 0.2797], ["Mg", "4i", 0.2692, 0, 0.3883], ["Al", "2a", 0, 0, 0]], "relaxed_in": "r²SCAN", "before_relaxation": {"source": "a calculated one from the Alexandria database", "space_group": "C2/m", "cell": {"a": 17.075, "b": 5.585, "c": 8.968, "beta": 120.91}, "sites": [["La", "4i", 0.0873, 0, 0.4361], ["La", "4i", 0.1793, 0, 0.9507], ["La", "4i", 0.3693, 0, 0.8201], ["La", "4i", 0.4281, 0, 0.2776], ["Mg", "4i", 0.2689, 0, 0.3863], ["Al", "2a", 0, 0, 0]]}}, "notes_on_the_results": {"notes": ["No lower state came from starting with parallel or opposed spins."]}, "run_times": {"relaxation_and_ground_state": ["The learned potential PET-MAD, first guess at the structure, which DFT may not use (11 atoms): 16 s on 4 vCPUs (Intel Xeon).", "r²SCAN single point, 2 runs (11 atoms): 21 s (96 k-points, light settings) and 30 s (24 k-points, spin-polarised) on 4 vCPUs (AMD EPYC).", "r²SCAN single point, 17 runs (11 atoms): from 12 s to 27 s (both of those: 96 k-points, spin-polarised, light settings) on 16 vCPUs (AMD EPYC), summing to 5.5 min.", "r²SCAN relaxation (11 atoms, 120 k-points, 6 steps): 22 s on 16 vCPUs (AMD EPYC).", "r²SCAN single point with band energies (11 atoms, 120 k-points, bands at 180 k-points): 17 s on 16 vCPUs (AMD EPYC).", "Together these used 1.7 vCPU-hours."]}}